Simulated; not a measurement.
{"formula": "Pt2SnO6", "space_group": "C2/m", "property": "effective masses", "method": {"name": "r²SCAN+rVV10 without spin–orbit coupling or phonons, as the bare bands' conductivity masses, averaged over each edge's carriers at 300 K", "program": "The DFT code and BoltzTraP2 26.3.1", "known_error": "We have no test on the edges of a gap that may lie between d levels, whose masses depend strongly on the functional."}, "notes": ["A carrier's mass is the harmonic mean over directions.", "The distance to the next band is the least at one k-point, among the states within 0.1 eV of the edge.", "Spin–orbit coupling on its heavy atoms can change the masses markedly.", "Coordinates of k are in the reciprocal axes of the conventional cell.", "The remaining notes are on the crystal's structure and ground state.", "In our tests on compounds of Rh, Ir, Pd, Pt or Au with oxygen or a halogen, the gap in r²SCAN+rVV10 was typically 30 to 50% narrower than HSE06's, which may itself be too wide."], "caution": "Some of these results are doubtful; see the notes after them.", "structure": {"cell": {"a": 12.331, "b": 3.149, "c": 5.572, "beta": 92}, "sites": [["Pt", "4i", 0.3331, 0, 0.6625], ["Sn", "2a", 0, 0, 0], ["O", "4i", 0.1658, 0, 0.1089], ["O", "4i", 0.1727, 0, 0.57], ["O", "4i", 0.4928, 0, 0.7556]], "relaxed_in": "r²SCAN+rVV10", "starting_structure": "a calculated one from the Alexandria database"}, "values": {"electron_mass_mₑ": 1.1, "electron_masses_by_direction_mₑ": {"at 30° from the normal to the ab plane": 0.84, "along b": 1.2, "at 6° from [10−1]": 1.7}, "electron_mass_within_layers_mₑ": 1.0, "electron_density_of_states_mass_mₑ": 1.7, "effective_density_of_conduction_states_at_300_K_per_cm3": 5.5e+19, "conduction_bottom_at": "Γ", "distance_to_the_next_conduction_band_eV": 0.07, "hole_mass_mₑ": 2.5, "hole_masses_by_direction_mₑ": {"at 26° from [101]": 1.0, "along b": 5.4, "at 15° from [10−1]": 14}, "hole_mass_within_layers_mₑ": 1.8, "hole_density_of_states_mass_mₑ": 6.6, "effective_density_of_valence_states_at_300_K_per_cm3": 4.2e+20, "valence_top_at": "near k = (0.67, 0.03, 0.11)", "distance_to_the_next_valence_band_eV": 0.54}, "ground_state": {"method": "r²SCAN+rVV10", "program": "dft", "energy_above_hull_meV_per_atom": 116, "magnetic_order": "none"}, "notes_on_the_results": {"notes": ["The gap of these bands, 1.91 eV, is well under HSE06's with spin–orbit coupling, 3.29, so their edges may be other states than the real ones, or have other shapes."]}, "run_times": {"this_property": ["r²SCAN+rVV10 single point with band energies, 5 runs (9 atoms, 80 k-points): from 4 s (bands at 138 k-points) to 10 s (bands at 320 k-points) on 16 vCPUs (AMD EPYC), summing to 39 s.", "r²SCAN+rVV10 single point with band energies (9 atoms, 80 k-points, bands at 1 k-point): 6 s on 4 vCPUs (AMD EPYC).", "BoltzTraP2, band interpolation and Boltzmann transport (9 atoms, 4 bands, 662 irreducible k-points): 14 s on 4 vCPUs (AMD EPYC).", "Together these used 12 vCPU-minutes."]}}